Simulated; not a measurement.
{"material": "P4/mmm FePd(101) on Fdd2 PdF₄(010)", "family": "metals on semiconductors and insulators", "design": {"substrate": "PdF4", "film": "FePd", "fit": 1}, "method": "One abrupt interface between two stoichiometric slabs in vacuum, at 0 K, with the film strained to the substrate. Indices are on the axes of each space group's standard setting. Each crystal was relaxed beforehand in r²SCAN+rVV10 in VASP. The learned potential PET-MAD ranked its faces and endings, and with D3 chose the arrangement, and but for magnetic metals and some other magnets set the film's thinning and inner displacements and each slab's far face, which DFT holds as they are. r²SCAN+rVV10 in our DFT code (PAW, 480 eV, dipole correction) relaxed up to 6 Å on each side of the interface, and the same atoms of each slab alone, for up to three pairs of endings. The values are those of the pair with the highest work of separation less the cost of its two cuts, which is the potential's less what the bare slabs gain in DFT. That pair's bare substrate is then looked up in a table, made once beforehand, of the slabs that this library's calculations relaxed for the same cut of that face. The lowest in the same cell and on the same k-mesh is taken, unless one on another mesh, or in a smaller cell that tiles this one, is clearly lower. Any with more paired anions is passed over. The table's slab is run as it stands, in this cell and on this k-mesh, and here it's 0.40 J/m² lower than the search's own. So the work of separation, the substrate's bare levels and the dipole are that slab's. The bare film is the search's own, and may not be its lowest. The field that carries the joined cell's band edges to the interface is still fitted with the search's own slab. Band edges are those of the unstrained bulk crystals in HSE06, plus any spin–orbit shift, lined up by the atoms' potentials in each slab's middle, and followed to the interface along any field there. The spin–orbit shifts of PdF₄ are from r²SCAN in VASP.", "check_against_measurements": {"summary": "The barriers were compared with published measurements on 249 pairs, whatever face was measured and with a pair's two barriers related by its measured gap, and were 0.45 eV off for electrons and 0.53 for holes (root mean square), with the largest misses on wide gaps. Their differences between two substrates under one metal beat predicting none, though for electrons only narrowly without the gaps of over 5 eV, but those between two metals on one substrate didn't: they were 0.44 eV off against 0.38, though 70% of those measured at 0.2 eV or more had the right sign. The works were compared with those of 62 pairs, mostly from liquid drops on ceramics or glass and then raised by 28% (the median by which the solid metals' calculated surface energies exceed their liquids' measured surface tensions), and were 0.76 J/m² too high on average, most of all on nitrides, SiC and diamond, and their differences were worse than predicting none (1.04 against 0.54 J/m²). The dipole is unchecked. Where two metals' barriers were calculated to differ by 0.65 eV or more, the measured difference was typically a third of that, so a ranking of metals is the calculation's, and may not hold in real contacts. The 25 electron barriers that were calculated at 0.6 eV or less, with 1.5 eV or more for holes, were 0.5 eV too low on average. About a fifth of the library was added after this comparison: most of its magnets, ordered alloys and semimetals, every crystal of over 24 atoms, and those with Pr, Nd or a noble gas. Eleven electron barriers with those metals, seven of them Cr's, were then 0.77 eV off, or 0.43 without Cr on BN, which was 2.2 eV too low. Three more were stopped unfinished.", "properties": {"electron barrier": {"bar": "missed, with an error in a change of substrate of 0.63 eV, against a bar of 0.40 and 1.31 for predicting no change", "least_change_taken_as_resolved": "0.65 eV"}, "hole barrier": {"bar": "missed, with an error in a change of substrate of 0.80 eV, against a bar of 0.40 and 1.71 for predicting no change", "least_change_taken_as_resolved": "0.8 eV"}}, "failed": {"a barrier's change between two metals on one substrate": "an error of 0.44 eV, against a bar of 0.40 and 0.38 for predicting no change", "work of separation": "an error in a change of 1.04 J/m², against a bar of 0.45 and 0.54 for predicting no change"}}, "known_limit": "Against measurements of liquid metals on crystals with a gap, this method's works of separation did worse than predicting no change. They are those of ideal, clean faces, and can be many times the measured ones, above all on diamond, SiC and nitrides.", "warnings": ["r²SCAN often makes a magnetic metal's moments too large, as it may FePd's.", "Nothing tests how far the two crystals would react in time, or whether this interface could be grown. Other faces, endings or oxygen contents can give very different values."], "caution": "Some of these results are doubtful; see the notes after them.", "substrate": {"formula": "PdF4", "space_group": "Fdd2", "lattice_lengths_A": [9.1, 9.437, 5.586], "face": "(010)", "cells_in_the_ending": 1, "outer_planes_before_relaxing": "F, F at 0.7 Å, Pd at 1.5 Å, F₂ at 2.4 Å (the cut goes through a plane of F₂, and leaves it partly filled, with F)", "on_the_relaxed_bare_face": "each element's outermost atom lies at a depth of 0.0 Å for F and 1.3 Å for Pd", "hse06_gap_eV": 2.95, "r2scan_rvv10_gap_without_spin_orbit_coupling_eV": 1.27, "spin_orbit_coupling_included": true, "bare_ionisation_energy_eV": 12.17, "bare_electron_affinity_eV": 9.22}, "film": {"formula": "FePd", "space_group": "P4/mmm", "lattice_lengths_A": [2.7, 2.7, 3.721], "face": "(101)", "cells_in_the_ending": 1, "outer_planes_before_relaxing": "FePd, FePd at 2.2 Å", "on_the_relaxed_bare_face": "each element's outermost atom lies at a depth of 0.0 Å for Pd and 0.2 Å for Fe", "note": "The lattice lengths are the unstrained crystal's, and the bare levels the strained film's.", "bare_work_function_eV": 4.65}, "fit": "2 cells of FePd(101) on 1 of PdF₄(010), with [1-1-1] along [101], in 25.4 Å² and 74 atoms; the film is strained by +3.5% and −1.0% in the plane and −1.3% along its normal", "values": {"electron_barrier_eV": 0.49, "hole_barrier_eV": 2.46, "work_of_separation_J_per_m2": 3.89, "shortest_distance_across_A": 1.94, "interface_dipole_eV": -5.05}, "standard_errors": {}, "definitions": {"electron_barrier_eV": "The substrate's conduction edge less the Fermi level.", "hole_barrier_eV": "The Fermi level less the substrate's valence edge.", "work_of_separation_J_per_m2": "The energy to part the interface into two relaxed slabs, with the film still strained.", "shortest_distance_across_A": "The shortest distance between an atom of the substrate and one of the film.", "interface_dipole_eV": "How far joining raises the film's levels against the substrate's, from where a common vacuum level puts them."}, "search": ["the learned potential PET-MAD, with D3's dispersion, relaxed 32 placings, and has a work of separation of 4.95 J/m² for this one, against its own bare slabs", "PdF₄ ends, before relaxing and in one cell of its face, in F, F at 0.7 Å, Pd at 1.5 Å, F₂ at 2.4 Å (the cut goes through a plane of F₂, and leaves it partly filled, with F)", "FePd ends, before relaxing and in one cell of its face, in FePd, FePd at 2.2 Å", "FePd's (101) is (111) on the fcc-like axes that are often used for it", "the potential has no spin, and was given Cr in place of Fe", "in the search, magnetic FePd kept its bulk's structure throughout"], "other_endings": [], "bonding": "shortest distance across 1.94 Å (Fe–F, the film's atom first); contacts within 1.17 times their covalent radii and 0.7 Å of both atoms' shortest: Fe–F 19.7 per nm² at 1.94–2.15 Å", "magnetism": ["bulk FePd is ferromagnetic, with 3.2 µB on Fe and 3.5 µB for each formula unit, which came lowest from 6 collinear starts in VASP's r²SCAN before it was relaxed, by 87 meV for each magnetic atom; longer and non-collinear orders weren't tried, and the real crystal's may differ", "in our DFT code's spheres, which differ from VASP's, its magnetic atoms nearest the interface have 3.3 to 3.4 µB on Fe, against 3.3 µB on Fe at the bare face; inside the slab they have 3.3 µB on Fe", "with spins started as in the bulk, the joined cell has 43.6 µB, and its parts 42.7"], "moments_of_the_structures_atoms_bohr_magnetons": [0.0, 0.0, -0.0, 0.0, -0.0, -0.0, 0.0, -0.0, 0.0, -0.0, 0.0, -0.0, -0.0, -0.0, -0.0, -0.0, -0.0, -0.0, 0.0, -0.0, -0.0, -0.0, -0.0, -0.0, -0.0, -0.0, -0.0, -0.0, 0.0, -0.0, -0.0, -0.0, -0.0, 0.0, -0.0, -0.0, -0.0, -0.01, 0.0, -0.0, -0.0, -0.0, -0.03, -0.0, -0.0, -0.01, 0.14, -0.03, 0.04, 0.09, 3.38, 0.32, 3.28, 0.38, 3.3, 0.36, 3.22, 0.39, 3.31, 0.37, 3.3, 0.42, 3.38, 0.32, 3.29, 0.38, 3.3, 0.36, 3.22, 0.4, 3.31, 0.39, 3.36, 0.42], "structure": {"cell_A": [[5.339, 0.0, 0.0], [2.416, 4.761, 0.0], [0.0, 0.0, 50.4]], "symbols": "F F Pd F F F F Pd F F F F Pd F F F F Pd F F F F Pd F F F F Pd F F F F Pd F F F F Pd F F F F Pd F F F F Pd F F Fe Pd Fe Pd Fe Pd Fe Pd Fe Pd Fe Pd Fe Pd Fe Pd Fe Pd Fe Pd Fe Pd Fe Pd", "substrate_atoms": 50, "positions_from_the_learned_potential_A": [[4.85, 2.57, 7.1], [2.28, 2.54, 7.73], [3.86, 2.27, 8.63], [4.06, 4.0, 9.2], [5.56, 1.69, 9.53], [2.85, 1.7, 10.24], [6.78, 4.05, 10.16], [6.52, 2.44, 11.03], [4.94, 3.01, 11.79], [1.03, 0.63, 11.9], [2.23, 3.02, 12.56], [3.74, 0.6, 12.58], [5.3, 0.07, 13.42], [5.54, 1.71, 14.25], [4.05, 4.12, 14.26], [6.72, 4.12, 14.93], [2.87, 1.71, 14.94], [2.63, 0.07, 15.77], [1.06, 0.6, 16.61], [4.91, 3.01, 16.62], [3.71, 0.63, 17.29], [2.27, 2.98, 17.3], [3.83, 2.45, 18.13], [4.08, 4.09, 18.97], [5.51, 1.74, 18.98], [2.84, 1.74, 19.65], [6.74, 4.09, 19.66], [6.5, 2.45, 20.49], [4.94, 2.98, 21.33], [1.04, 0.63, 21.34], [2.24, 3.01, 22.01], [3.73, 0.6, 22.02], [5.3, 0.07, 22.85], [5.54, 1.71, 23.69], [4.05, 4.12, 23.7], [6.72, 4.12, 24.37], [2.87, 1.71, 24.38], [2.63, 0.07, 25.21], [1.06, 0.58, 26.05], [4.89, 3.03, 26.11], [3.71, 0.63, 26.75], [2.17, 2.95, 26.79], [3.77, 2.45, 27.58], [3.81, 4.09, 28.46], [5.4, 1.89, 28.64], [2.71, 1.74, 29.06], [4.27, 1.51, 31.17], [6.66, 2.96, 29.73], [5.31, 4.13, 30.56], [2.71, 3.87, 31.02], [2.42, 1.99, 43.3], [5.09, 1.99, 43.3], [1.08, 1.16, 41.14], [2.29, 3.55, 41.14], [5.08, 0.34, 38.99], [6.29, 2.72, 38.99], [2.28, 1.9, 36.83], [4.95, 1.9, 36.83], [0.95, 1.08, 34.68], [2.15, 3.46, 34.68], [3.49, 2.64, 32.52], [6.16, 2.64, 32.52], [6.29, 4.37, 43.3], [3.63, 4.37, 43.3], [4.96, 3.55, 41.14], [3.75, 1.16, 41.14], [3.62, 2.72, 38.99], [2.41, 0.34, 38.99], [6.16, 4.28, 36.83], [3.49, 4.28, 36.83], [4.82, 3.46, 34.68], [3.62, 1.08, 34.68], [4.95, 0.26, 32.52], [2.28, 0.26, 32.52]], "relaxed_positions_A": [[4.85, 2.57, 7.1], [2.28, 2.54, 7.73], [3.86, 2.27, 8.63], [4.06, 4.0, 9.2], [5.56, 1.69, 9.53], [2.85, 1.7, 10.24], [6.78, 4.05, 10.16], [6.52, 2.44, 11.03], [4.94, 3.01, 11.79], [1.03, 0.63, 11.9], [2.23, 3.02, 12.56], [3.74, 0.6, 12.58], [5.3, 0.07, 13.42], [5.54, 1.71, 14.25], [4.05, 4.12, 14.26], [6.72, 4.12, 14.93], [2.87, 1.71, 14.94], [2.63, 0.07, 15.77], [1.06, 0.6, 16.61], [4.91, 3.01, 16.62], [3.71, 0.63, 17.29], [2.27, 2.98, 17.3], [3.83, 2.45, 18.13], [4.08, 4.09, 18.97], [5.51, 1.74, 18.98], [2.84, 1.74, 19.65], [6.74, 4.09, 19.66], [6.5, 2.45, 20.49], [4.94, 2.98, 21.33], [1.04, 0.63, 21.34], [2.24, 3.01, 22.01], [3.73, 0.6, 22.02], [5.3, 0.07, 22.85], [5.54, 1.71, 23.69], [4.05, 4.12, 23.7], [6.72, 4.12, 24.37], [2.87, 1.71, 24.38], [2.63, 0.07, 25.21], [1.08, 0.6, 26.07], [4.93, 3.04, 26.11], [3.7, 0.65, 26.73], [2.21, 3.01, 26.76], [3.78, 2.45, 27.58], [3.95, 4.06, 28.51], [5.36, 1.83, 28.61], [2.65, 1.74, 28.98], [4.14, 1.7, 31.12], [6.6, 2.92, 29.72], [5.41, 4.11, 30.81], [2.59, 3.91, 30.89], [2.51, 2.3, 43.45], [5.18, 2.3, 43.45], [1.17, 1.48, 41.3], [2.38, 3.86, 41.3], [5.17, 0.66, 39.14], [6.38, 3.04, 39.14], [2.36, 2.2, 36.91], [4.98, 2.18, 36.99], [1.06, 1.4, 34.98], [2.24, 3.77, 34.63], [2.97, 2.59, 32.39], [5.71, 2.61, 32.9], [6.38, 4.68, 43.45], [3.71, 4.68, 43.45], [5.05, 3.86, 41.3], [3.84, 1.48, 41.3], [3.71, 3.04, 39.14], [2.5, 0.66, 39.14], [6.22, 4.58, 36.92], [3.52, 4.56, 37.0], [4.92, 3.79, 34.99], [3.71, 1.39, 34.61], [4.32, 0.16, 32.29], [1.73, 0.22, 32.88]], "largest_force_eV_per_A": 0.061}, "notes_on_the_results": {"warnings": ["The slab of PdF₄ carries a field, by which its levels are put 0.14 eV lower at the interface than in its middle. The values are less sure for that.", "Alone, the slab of PdF₄ has states deep in its gap, as a face that isn't fully reconstructed does. Its bare levels, the dipole and the work may therefore be far from a real surface's, and so may the line-up where the crystals hardly bond.", "The joined cell has rearranged, moving an atom of F in PdF₄ by 3.1 Å, and another search could end elsewhere.", "The crystals have begun to react or mix, and the values include that. These atoms have lost at least half of their shortest bonds to their own crystal, and are bonded to the other: 1 F of PdF₄ (from Pd to Fe).", "Alone, the slab of PdF₄ has rearranged, moving an atom of F by 1.8 Å. Its bare levels are that slab's, and the work is measured against it.", "The calculated cell of PdF₄ differs in shape from its measured one by over 5%, so the fit and the strains may not be the real crystal's.", "The method joins the film to the table's slab again only where under 0.5 J/m² of work is left, so this joined cell is the search's own, and may not be the lowest. A lower one would have a higher work, and could have another line-up and dipole.", "The comparison with measurements had each search's own bare slabs and joined cell, so it doesn't test a work that is found this way."]}, "run_times": ["structure search with the learned potential PET-MAD and D3 (74 atoms): 274 s on 16 vCPUs (AMD EPYC).", "r²SCAN+rVV10 potentials and edges of a bulk crystal in our DFT code (10 atoms): 9 s on 16 vCPUs (AMD EPYC).", "HSE06 band edges of a bulk crystal in our DFT code (10 atoms): 19 s on 16 vCPUs (Intel Xeon).", "r²SCAN+rVV10 relaxation of a slab in our DFT code, 4 runs (24 to 74 atoms): 48 to 3,134 s each on 16 vCPUs (AMD EPYC, Intel Xeon).", "r²SCAN+rVV10 single point of a slab in our DFT code (74 atoms): 265 s on 60 vCPUs (AMD EPYC).", "r²SCAN+rVV10 single point of a slab in our DFT code, 2 runs (24 to 50 atoms): 82 to 124 s each on 16 vCPUs (AMD EPYC).", "r²SCAN+rVV10 single point of the table's slab in our DFT code (50 atoms): 263 s on 16 vCPUs (Intel Xeon).", "HSE06 band edges of PdF₄, at listed points and over the zone, in our DFT code (10 atoms): 19 s on 16 vCPUs (Intel Xeon)."]}